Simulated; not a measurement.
{"material": "amorphous Si₈₈K₁₂ oxide", "nominal_atomic_percent": {"K": 4.26, "O": 64.54, "Si": 31.21}, "how_its_cells_were_made": "The learned potential PET-MAD-S 1.6 cooled 6 melts of about 100 atoms (starting temperature 4000 to 4500 K) at 89 to 99 K/ps, with its pressure corrected to DFT's, to 45% of their starting temperature, and then to 300 K in a few ps. VASP, in r²SCAN+rVV10 without spin, then relaxed each glass's atoms and volume at 0 K. Springs kept the hot anions from pairing. So fast a quench leaves more disorder than a real glass has, and the composition may really crystallise or unmix.", "cell": "Number 1 of 6. One cell's values scatter about the glass's.", "atoms_in_the_cell": {"K": 4, "O": 64, "Si": 31}, "structure": {"method": "A learned potential's quench, last relaxed in r²SCAN+rVV10 by our DFT code.", "cubic_cell_side_angstrom": 11.448, "positions_angstrom": {"K": [[8.51, 1.78, 8.89], [2.07, 10.98, 11.41], [0.73, 9.47, 4.85], [9.4, 6.1, 11.07]], "O": [[6.66, 4.19, 3.61], [9.38, 4.01, 8.49], [1.29, 3.88, 3.34], [9.84, 7.96, 1.57], [2.54, 1.55, 3.28], [1.06, 4.07, 10.43], [6.06, 3.68, 8.77], [4.84, 1.51, 4.64], [4.63, 9.47, 7.95], [1.93, 6.38, 2.38], [4.12, 6.9, 7.8], [6.98, 11.07, 2.84], [0.06, 4.94, 1.34], [4.77, 0.15, 6.85], [0.09, 9.5, 8.62], [4.84, 4.38, 6.55], [2.36, 8.77, 9.48], [3.17, 10.95, 5.01], [4.78, 4.67, 1.73], [5.98, 8.36, 3.42], [0.89, 8.85, 2.19], [4.33, 11.36, 2.61], [8.62, 9.09, 7.16], [5.4, 9.57, 1.22], [9.11, 0.66, 3.94], [8.67, 5.83, 3.76], [2.77, 5.73, 5.79], [9.49, 1.23, 1.41], [3.55, 4.0, 9.59], [7.04, 7.78, 5.66], [8.94, 3.7, 2.27], [2.34, 10.15, 7.18], [11.42, 1.48, 3.23], [5.03, 6.4, 4.78], [10.2, 3.22, 11.42], [9.89, 5.16, 6.05], [1.62, 7.73, 7.13], [5.68, 5.24, 10.79], [5.15, 7.1, 1.18], [9.17, 8.66, 9.64], [4.56, 8.96, 5.57], [5.13, 2.64, 10.99], [11.45, 7.26, 10.12], [6.41, 2.28, 6.68], [2.67, 6.19, 10.6], [8.5, 9.71, 4.55], [11.28, 5.97, 3.9], [4.09, 4.04, 4.08], [7.45, 4.75, 6.78], [11.1, 9.66, 11.3], [10.59, 10.54, 2.33], [3.48, 8.39, 2.82], [6.69, 7.91, 8.62], [8.85, 6.6, 8.02], [1.12, 2.52, 1.13], [7.27, 5.54, 1.46], [1.89, 5.38, 8.21], [6.98, 0.15, 5.43], [2.68, 8.33, 0.49], [4.63, 7.92, 10.13], [5.59, 2.36, 2.18], [7.59, 2.62, 0.29], [9.76, 7.65, 5.26], [6.05, 0.46, 0.56]], "Si": [[3.92, 10.19, 6.55], [10.83, 9.14, 1.44], [3.68, 0.58, 3.95], [5.71, 11.0, 1.86], [7.85, 11.12, 4.19], [5.74, 5.66, 0.9], [7.9, 4.84, 2.8], [2.63, 6.45, 7.24], [2.18, 7.92, 1.97], [3.07, 7.74, 10.5], [5.6, 7.91, 4.93], [8.31, 8.06, 8.39], [2.23, 4.93, 9.71], [6.1, 2.06, 0.66], [6.22, 3.82, 7.16], [5.07, 8.08, 8.57], [1.26, 2.36, 2.78], [5.09, 3.93, 10.02], [9.05, 2.71, 1.0], [8.96, 5.06, 7.42], [10.83, 8.68, 9.95], [0.76, 5.32, 2.77], [5.72, 1.04, 5.93], [10.18, 0.58, 2.72], [4.19, 5.13, 5.28], [0.28, 3.7, 0.33], [9.91, 6.11, 4.76], [5.23, 3.75, 2.98], [1.57, 9.05, 8.11], [8.46, 8.54, 5.64], [4.98, 8.34, 2.17]]}}, "density": {"method": "The volume that VASP's r²SCAN+rVV10 gave after the learned potential's quench.", "known_error": "It was 4% from the measured density (root mean square) in 45 oxide glasses and dense films.", "g_per_cm3": 2.27}, "thermal_conductivity": {"method": "Calculated by the harmonic theory of Allen and Feldman, in r²SCAN+rVV10 without spin, by our plane-wave PAW DFT code. That relaxed the cell's atoms again at its volume, to 0.003 eV/Å, and found its force constants by perturbation theory, at 500 eV and Γ. They were interpolated to 4×4×4 wavevectors, with the long-ranged forces of the Born charges. A mode's diffusivity sums its couplings to the others by the heat flux, and we gave that sum's delta function a Gaussian's standard deviation of 1.5 meV, which is four spacings of the lower half of the modes. The modes have Bose–Einstein statistics, and the structure is frozen at every temperature. Anharmonicity, the long free paths of sound waves, any electrons' heat and a film's interfaces are left out.", "known_error": "It usually reads low, and it failed its check on films. For about 55 bulk oxide glasses at room temperature, it gave a median 0.8 of the measured value, and 0.65 to 1.1 for eight in ten. About a quarter of those were measured as diffusivities, which we multiplied by our own heat capacities. For 19 oxide and nitride films the median was 0.8 too, but that range was 0.5 to 1.6, and it predicted the changes between one laboratory's films no better than assuming none. In–Zn and In–Ga–Zn oxides read 0.45 to 0.75, and no oxide of Hf or Zr could be checked. Other temperatures are nearly unchecked, and the cold values can be much lower still, as Si₃N₄'s was at 100 K.", "at_300_k_w_per_m_k": 0.801, "along_x_y_and_z_at_300_k_w_per_m_k": [0.836, 0.833, 0.735], "by_temperature_w_per_m_k": {"100 K": 0.397, "150 K": 0.553, "200 K": 0.662, "250 K": 0.741, "300 K": 0.801, "400 K": 0.886, "500 K": 0.939, "600 K": 0.975}}, "dielectric_response": {"method": "Perturbation theory in r²SCAN+rVV10 by our DFT code, on a shifted 2×2×2 mesh, with the ions' part from the harmonic modes at Γ. One soft mode can dominate that part in a cell.", "known_error": "These weren't themselves checked against measurements. In 356 oxide cells both constants were a median 2% above those of a method in VASP, whose static constant erred by about 25% against measured oxides. That one was 1.6 to 1.8 times too high for five of nine films with much La or Zr, and only 0.4 to 0.6 of the four highest measured constants, those of Nb₂O₅, SrTa₂O₆, LaLuO₃ and a bismuth borate.", "electronic_dielectric_constant": 2.17, "static_dielectric_constant": 5.02, "mean_born_charges_e": {"K": 1.19, "O": -1.6, "Si": 3.16}}, "run_times": ["r²SCAN+rVV10 relaxation, perturbation theory with a field and Allen–Feldman sums in our DFT code (99 atoms): 440 s on 16 vCPUs (AMD EPYC)."]}